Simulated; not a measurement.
{"formula": "SrGe2P2", "space_group": "P4_2mc", "property": "doping limits", "method": {"name": "r²SCAN supercells of the charged native defects, at one k-point, corrected for their size, and set against HSE06's band edges", "program": "VASP 6.6.1, with our DFT code for the band edges and the permittivity, and pydefect 0.10.1 for the correction", "known_error": "Where two crystals' limits differed by 0.75 eV or more, the one with the lower value had reached the higher measured carrier density in 26 of 26 p-type pairs, mostly against three oxides, and 36 of 47 n-type ones, and in wide gaps the limits can be too hopeful by 0.7 eV or more."}, "notes": ["The limits are from vacancies of Sr, Ge and P; interstitial Sr, Ge and P; the antisites Sr on Ge, Sr on P, Ge on Sr, Ge on P, P on Sr and P on Ge. Net charges are in brackets, with any spin. The elements' usual charges are no guide here, so each is taken with its electrons paired at growing charges of both signs, up to one that is too great for it, and beyond 4 only as far as its ions' full charges lead. One that involves only Sr keeps its usual charge, though. Unpaired electrons are tried where one of those states has a level for them. A listed state needn't be the defect's stable one anywhere in the gap, and at a high charge may include carriers that the host traps beside it. A defect that rebuilds its bonds in a way that wasn't calculated may cost less, which would make a limit too hopeful. The supercell has 60 atoms, and its images lie 10.7 Å apart. There, at one mean-value k-point, away from Γ, VASP relaxed 177 defect structures with PBEsol, and then, with r²SCAN, each defect's best at each charge that it held. A relaxation stops, often at its first step in the second functional, once it is predicted to gain under 4 meV more in the first or 8 meV in the second, and that gain is counted. One that runs out of steps may have up to 50 meV left. The size correction (after Kumagai and Oba) uses a static permittivity of 17 to 21 by axis.", "A limit is the Fermi level at which the first of these native defects costs nothing, and says nothing of whether a dopant dissolves or is shallow."], "structure": {"cell": {"a": 7.532, "c": 8.321}, "sites": [["Sr", "2a", 0, 0, 0], ["Sr", "2c", 0, 0.5, 0.0297], ["Ge", "4e", 0.1655, 0.5, 0.6195], ["Ge", "4e", 0.3301, 0.5, 0.3674], ["P", "8f", 0.2302, 0.2433, 0.7603]], "relaxed_in": "r²SCAN", "starting_structure": "a guess, made by putting other elements into another crystal's structure, and relaxing or resizing it with learned potentials"}, "values": {"host_band_gap_eV": 1.12, "p_type_limit_above_valence_band_eV": 0.17, "n_type_limit_below_conduction_band_eV": 0.27, "growth_for_these_limits": "the only one that competing phases leave"}, "ground_state": {"method": "r²SCAN", "program": "our DFT code", "energy_above_hull_meV_per_atom": 21, "magnetic_order": "none"}, "notes_on_the_results": {"notes": ["Aligned by the mean electrostatic potential, HSE06's valence-band top lies 0.23 eV below r²SCAN's, and its conduction-band bottom 0.14 eV above r²SCAN's, whose gap is 0.75 eV with the supercell's settings. The chemical potentials are bounded by the crystal's competing phases, calculated in our DFT code with r²SCAN at 0 K. Any lower form of its own formula is ignored. These energies put the crystal 21 meV per atom above its competing phases of other formulas, which is within the functional's error, so it is taken as level with them, which narrows the chemical potentials' range or fixes them.", "p-type limit: 0.17 eV, counted from the valence-band top into the gap. With the Fermi level there, P on Ge (+) costs nothing. By HSE06's edges that is too near the edge to tell whether p-type doping is hindered. This is with chemical potentials, counted from the elements at 0 K, of −2.62 eV for Sr, 0.00 eV for Ge and −0.17 eV for P, in equilibrium with elemental Ge, solid SrP₃ from the Materials Project and solid Sr₃Ge₂P₄ from the Materials Project.", "In that growth, with the Fermi level at the valence-band top, the formation energies, in the order in which the donors would pin it, are −0.17 eV for P on Ge (+), 1.11 eV for the Ge vacancy (2+), 4.20 eV for Sr on P (5+), 2.56 eV for interstitial P (3+), 1.94 eV for interstitial Ge (2+), 3.92 eV for Sr on P (4+, spin 1/2), 1.99 eV for interstitial P (2+, spin 1/2), 4.04 eV for Sr on Ge (4+), 1.02 eV for the P vacancy (+), 4.27 eV for interstitial Ge (4+), 1.11 eV for the Ge vacancy (+, spin 1/2), 1.23 eV for interstitial P (+), 3.77 eV for interstitial Ge (3+, spin 1/2), 3.90 eV for Sr on Ge (3+, spin 1/2), 4.07 eV for Sr on P (3+), 2.98 eV for interstitial Sr (2+), 1.51 eV for Ge on P (+), 3.46 eV for Sr on Ge (2+), 3.92 eV for Sr on P (2+, spin 1/2), 1.98 eV for P on Sr (+), 2.01 eV for interstitial Ge (+, spin 1/2), 3.51 eV for Sr on Ge (+, spin 1/2), 3.69 eV for interstitial Sr (+, spin 1/2) and 3.90 eV for Sr on P (+). Where a defect costs more at a greater charge, by these energies it never takes that charge with the Fermi level in the gap. P on Ge (+) has 2 P at 2.16 Å and 2 Ge at 2.42 to 2.47 Å, where Ge had 2 P at 2.31 Å and 2 Ge at 2.44 to 2.49 Å.", "n-type limit: 0.27 eV, counted from the conduction-band bottom into the gap. With the Fermi level there, the Sr vacancy (2−) costs nothing. By HSE06's edges that is too near the edge to tell whether n-type doping is hindered. This is in the same growth.", "In that growth, with the Fermi level at the conduction-band bottom, the formation energies, in the order in which the acceptors would pin it, are −0.54 eV for the Sr vacancy (2−), 1.14 eV for the Ge vacancy (4−), 2.01 eV for P on Sr (5−), 1.23 eV for P on Sr (3−), 1.37 eV for the Ge vacancy (3−, spin 1/2), 0.47 eV for P on Sr (−), 0.97 eV for Ge on Sr (2−), 2.32 eV for P on Sr (4−, spin 1/2), 2.42 eV for Sr on Ge (4−), 0.62 eV for Ge on P (−), 2.03 eV for Sr on Ge (3−, spin 1/2), 1.58 eV for the Ge vacancy (2−), 1.83 eV for Sr on Ge (2−), 0.95 eV for Ge on Sr (−, spin 1/2), 1.06 eV for interstitial P (−), 1.06 eV for the P vacancy (−), 2.83 eV for interstitial Ge (2−), 2.34 eV for the Ge vacancy (−, spin 1/2) and 2.91 eV for Sr on Ge (−, spin 1/2). Where a defect costs more at a greater charge, by these energies it never takes that charge with the Fermi level in the gap. Around the Sr vacancy (2−), its 8 nearest P (at first 3.22 to 3.32 Å away) move about 0.05 Å outwards, and its 2 nearest Sr (at first 3.77 Å away) move about 0.5 Å inwards.", "The Ge vacancy (4+), the Ge vacancy (3+), the P vacancy (3+), the P vacancy (2+), Ge on Sr (2+), Ge on Sr (+), Ge on P (3+), Ge on P (2+), P on Sr (3+), P on Sr (2+), P on Ge (3+) and P on Ge (2+) are left out, since each doesn't hold that charge here, and takes electrons from the valence band or from distant atoms. The P vacancy (3−), the P vacancy (2−), interstitial Ge (4−), interstitial Ge (−), interstitial Ge (3−), interstitial P (3−), interstitial P (2−), Sr on P (−), Ge on Sr (4−), Ge on Sr (3−), Ge on P (3−), Ge on P (2−), P on Sr (2−) and P on Ge (−) are left out, since each doesn't hold that charge here, and gives electrons to the conduction band or to distant atoms. Whether a defect holds a charge was tested only in PBEsol or r²SCAN, so a state that is left out might be held with the Fermi level between r²SCAN's band edge and HSE06's. The p-type limit lies beyond r²SCAN's own band edge, so such a state could pin the Fermi level sooner. A hole or an electron in a wide orbital that is made of a band's own states is taken to move with that band's edge from r²SCAN to HSE06. The formation energies above include that change, which is 0.14 eV for interstitial Sr (+, spin 1/2), 0.47 eV for interstitial Ge (4+), 0.70 eV for interstitial Ge (3+, spin 1/2), 0.23 eV for Sr on Ge (+, spin 1/2), 0.23 eV for Sr on Ge (3+, spin 1/2), 0.27 eV for interstitial Ge (2−), 0.27 eV for Sr on Ge (4−), 0.23 eV for Sr on Ge (−, spin 1/2), 0.14 eV for Sr on Ge (3−, spin 1/2), 0.27 eV for Ge on Sr (2−) and 0.27 eV for P on Sr (3−).", "The remaining notes are on the crystal's structure and ground state.", "At its size, the gap in r²SCAN is typically 20 to 40% too narrow, by our tests, and can be under half the real one."]}, "run_times": {"this_property": ["Our DFT code, r²SCAN single point (20 atoms, 3×3×3 k-mesh): 15 s on 4 vCPUs (AMD EPYC).", "Our DFT code, HSE06 single point with band energies (20 atoms, 32 k-points, bands at 2 k-points): 2.7 min on 16 vCPUs (AMD EPYC).", "Our DFT code, r²SCAN single point with band energies (20 atoms, 54 k-points, bands at 4 k-points): 21 s on 4 vCPUs (AMD EPYC).", "Our DFT code, r²SCAN DFPT Γ-point phonons, permittivity and Born charges with their ground state (20 atoms, 48 k-points, 6×6×6 k-mesh for the density and further k-points of its own for the field's response): 3.0 min on 16 vCPUs (Intel Xeon).", "pydefect, finite-size charge corrections, 221 runs: 2 to 4 s each on 4 vCPUs, summing to 9.7 min.", "Its runs, timed or not, include those on the perfect crystal, and any on an element, but not those behind its hull of competing phases."]}}